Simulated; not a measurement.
{"formula": "Mn3PdS6", "space_group": "R-3", "property": "orbital make-up of the electronic states", "method": {"name": "r²SCAN, with Löwdin's projections of the states", "program": "our DFT code", "known_error": "In our tests on 61 crystals, our DFT code and VASP agreed within 0.05 eV on a centre and 1 point on a share nine times in ten, but another choice of orbitals often changes a share by 10 to 60% of itself, and typically moves a centre by 0.1 eV, or by 0.3 for an early metal's d and 0.7 for a metal's p."}, "notes": ["Our DFT code projects the states on free atoms' orbitals, made orthogonal by Löwdin's method, and our own script averages over energy, so counts and shares are approximate.", "A shell's centre is the mean energy of the middle 80% of its filled states, over all its element's atoms, and its marks are the means around their 10% and 90% points. Its count includes its share of the bonds, so a formally empty shell has one too.", "Energies are from the Fermi level, and states are counted down to −12 eV, or −17 for S 3p. A shell may have gaps between its marks, so its centre is a mean and needn't be a level. Weight in a distant band can pull a mark far out, and the centre too.", "Densities of states are of both spins, and are converged to about 5%, except beside narrow peaks and in dips. Those at the Fermi level are averaged over about 0.1 eV, so beside a steep edge they take in its tail.", "The rest of the states lies in shells that aren't named, such as most elements' outer s, or in no orbital, as between the atoms. Most metals' empty p shells aren't projected on, so their neighbours' counts and shares take in part of that weight.", "The remaining notes are on the crystal's structure and ground state.", "Without a U, r²SCAN can turn an insulating sulfide or selenide with moments into a metal, as r²SCAN did GaV₄S₈ in our tests, though most such metals had no gap in HSE06 either.", "r²SCAN can give a metal moments that are too large, or that the real one lacks, and can choose the wrong order."], "structure": {"cell": {"a": 5.977, "c": 17.422}, "sites": [["Mn", "3a", 0, 0, 0], ["Mn", "6c", 0, 0, 0.3292], ["Pd", "3b", 0, 0, 0.5], ["S", "18f", -0.0064, 0.3351, 0.7427]], "relaxed_in": "r²SCAN", "starting_structure": "a calculated one from the Alexandria database"}, "values": {"filled_shells": {"Mn 3d": {"electrons_per_atom": 5.3, "centre_eV": -3.77, "lower_mark_eV": -5.5, "upper_mark_eV": -1.8}, "Pd 4d": {"electrons_per_atom": 8.9, "centre_eV": -3.16, "lower_mark_eV": -5.5, "upper_mark_eV": -1.1}, "S 3p": {"electrons_per_atom": 4.6, "centre_eV": -3.84, "lower_mark_eV": -6.1, "upper_mark_eV": -1.3}}, "states_at_the_fermi_level_per_eV_per_atom": 0.23, "mean_states_per_eV_per_atom_in_ranges_from_the_fermi_level": {"−1.5 to 0 eV": 0.38, "−0.3 to 0 eV": 0.36, "0 to 0.3 eV": 0.28, "0 to 1.5 eV": 0.63}, "shares_at_the_fermi_level_percent": {"S 3p": 51, "Mn 3d": 30, "Pd 4d": 11, "the rest": 8}, "states_at_the_fermi_level_per_eV_per_atom_of_its_element": {"Mn 3d": 0.23, "Pd 4d": 0.24, "S 3p": 0.2}}, "ground_state": {"method": "r²SCAN", "program": "our DFT code", "energy_above_hull_meV_per_atom": 57, "magnetic_order": "antiferromagnetic"}, "notes_on_the_results": {"notes": ["Within 1.5 eV of the Fermi level the density of states, per eV and atom and averaged over about 0.1 eV, is highest (0.94) at +1.00 eV. It stays above half of that from +0.28 to +1.38 eV. Within 1.5 eV of the Fermi level it is lowest (0.12) at −1.10 eV."]}, "run_times": {"this_property": ["Our DFT code, r²SCAN single point with density of states (20 atoms, 7×7×7 k-mesh, 13×13×13 k-mesh for the density of states, spin-polarised): 4.1 min on 16 vCPUs (AMD EPYC)."]}}